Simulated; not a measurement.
{"formula": "KNa2GaI4", "space_group": "P2/m", "property": "effective masses", "method": {"name": "r²SCAN+rVV10 without spin–orbit coupling or phonons, as the bare bands' conductivity masses, averaged over each edge's carriers at 300 K", "program": "The DFT code and BoltzTraP2 26.3.1", "known_error": "In our tests against HSE06 with spin–orbit coupling, r²SCAN's mean masses were 8% off for the electrons of 12 semiconductors and 13% off for the holes of nine, which were mostly too light."}, "notes": ["A carrier's mass is the harmonic mean over directions.", "The distance to the next band is the least at one k-point, among the states within 0.1 eV of the edge.", "Spin–orbit coupling on its heavy atoms can change the masses markedly.", "Coordinates of k are in the reciprocal axes of the conventional cell.", "The remaining notes are on the crystal's structure and ground state.", "The gap of a halide in r²SCAN+rVV10 is typically 25 to 35% too narrow, by our tests."], "structure": {"cell": {"a": 8.036, "b": 4.639, "c": 8.142, "beta": 109.2}, "sites": [["K", "1a", 0, 0, 0], ["Na", "1f", 0, 0.5, 0.5], ["Na", "1g", 0.5, 0, 0.5], ["Ga", "1e", 0.5, 0.5, 0], ["I", "2m", 0.2531, 0, 0.7362], ["I", "2n", 0.264, 0.5, 0.2696]], "relaxed_in": "r²SCAN+rVV10", "starting_structure": "a calculated one from the Alexandria database"}, "values": {"electron_mass_mₑ": 0.52, "electron_masses_by_direction_mₑ": {"along b": 0.35, "along c": 0.43, "normal to the bc plane": 1.9}, "electron_density_of_states_mass_mₑ": 0.71, "effective_density_of_conduction_states_at_300_K_per_cm3": 1.5e+19, "conduction_bottom_at": "zone-boundary point k = (0.5, 0, 0)", "distance_to_the_next_conduction_band_eV": 0.64, "hole_mass_mₑ": 1.5, "hole_masses_by_direction_mₑ": {"at 10° from the normal to the ab plane": 0.8, "along b": 1.8, "at 10° from a": 4.3}, "hole_density_of_states_mass_mₑ": 4.0, "effective_density_of_valence_states_at_300_K_per_cm3": 2e+20, "valence_top_at": "near k = (0.14, 0.09, 0.43)", "distance_to_the_next_valence_band_eV": 0.8}, "ground_state": {"method": "r²SCAN+rVV10", "program": "dft", "energy_above_hull_meV_per_atom": 61, "magnetic_order": "none"}, "run_times": {"this_property": ["r²SCAN+rVV10 single point with band energies, 6 runs (8 atoms, 32 k-points): from 7 s (bands at 63 k-points) to 18 s (bands at 320 k-points) on 16 vCPUs (Intel Xeon), summing to 79 s.", "r²SCAN+rVV10 single point with band energies (8 atoms, 32 k-points, bands at 1 k-point): 9 s on 4 vCPUs (Intel Xeon).", "BoltzTraP2, band interpolation and Boltzmann transport (8 atoms, 3 bands, 649 irreducible k-points): 24 s on 4 vCPUs (Intel Xeon).", "Together these used 23 vCPU-minutes."]}}